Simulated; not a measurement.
{"formula": "MgGa2SnO6", "space_group": "R3", "property": "Seebeck coefficient against doping and temperature", "of": {"carriers": "holes"}, "method": {"name": "Boltzmann equation at a constant relaxation time, on r²SCAN's bands with spin–orbit coupling", "program": "The DFT code and BoltzTraP2 26.3.1", "known_error": "In our only tests with gaps over 1 eV in r²SCAN, on three oxides and TiCoSb, whose gaps reach 2.2 eV, it fell short of all 14 measured coefficients, typically by a third."}, "notes": ["BoltzTraP2 interpolated the bands from 272 k-points that symmetry leaves distinct, and misses further points near the edges by about 1 meV.", "Each mass is that of one parabolic band with as many holes and the same conductivity or Seebeck coefficient.", "The values without an axis are for grains of all orientations side by side.", "While one sign of carrier conducts, the coefficient depends on how the relaxation time changes with energy, and not on its length. The second set of values has scattering in proportion to the density of states, which in doped crystals missed measurements by more, nearly always falling short, and sometimes had the wrong sign.", "Doping only moves the Fermi level in the static crystal's bands, which is crude at 10²¹ per cm³. Phonon drag and polarons are left out, and whether the crystal can be so doped or so heated isn't calculated.", "The remaining notes are on the crystal's structure and ground state.", "The gap in r²SCAN is typically 20 to 30% too narrow, by our tests."], "caution": "Some of these results are doubtful; see the notes after them.", "structure": {"cell": {"a": 5.12, "c": 13.753}, "sites": [["Mg", "3a", 0, 0, 0], ["Ga", "3a", 0, 0, 0.2129], ["Ga", "3a", 0, 0, 0.7105], ["Sn", "3a", 0, 0, 0.5014], ["O", "9b", 0.0378, 0.3553, 0.7733], ["O", "9b", 0.0427, 0.6855, 0.2727]], "relaxed_in": "r²SCAN", "starting_structure": "a calculated one from the Alexandria database"}, "values": {"net_doping_per_cm3": [1e+18, 1e+19, 1e+20, 1e+21], "seebeck_coefficient_microvolt_per_K": {"300 K": [743, 545, 349, 165], "600 K": [833, 634, 436, 243], "900 K": [879, 680, 482, 286]}, "seebeck_coefficient_with_scattering_by_density_of_states_microvolt_per_K": {"300 K": [673, 475, 281, 110], "600 K": [774, 575, 378, 186], "900 K": [828, 630, 432, 237]}, "seebeck_coefficient_by_axis_microvolt_per_K": {"a": {"300 K": [732, 534, 337, 154], "600 K": [826, 628, 430, 237], "900 K": [876, 678, 480, 284]}, "c": {"300 K": [762, 564, 367, 181], "600 K": [842, 644, 446, 250], "900 K": [882, 683, 485, 288]}}, "conductivity_over_relaxation_time_1e18_per_ohm_m_s": {"300 K": [0.011, 0.1, 1.0, 9.2], "600 K": [0.0072, 0.072, 0.72, 6.8], "900 K": [0.0054, 0.054, 0.54, 5.2]}, "conductivity_over_relaxation_time_by_axis_1e18_per_ohm_m_s": {"a": {"300 K": [0.0097, 0.097, 0.95, 8.0], "600 K": [0.0061, 0.061, 0.61, 5.6], "900 K": [0.0045, 0.045, 0.45, 4.3]}, "c": {"300 K": [0.012, 0.12, 1.2, 12], "600 K": [0.0094, 0.094, 0.94, 9.0], "900 K": [0.0072, 0.072, 0.72, 7.0]}}, "fermi_level_below_the_valence_band_top_eV": {"300 K": [-0.16, -0.1, -0.04, 0.03], "600 K": [-0.39, -0.27, -0.15, -0.02], "900 K": [-0.64, -0.46, -0.28, -0.1]}, "conductivity_mass_in_electron_masses": {"300 K": [2.7, 2.7, 2.7, 3.1], "600 K": [3.9, 3.9, 3.9, 4.2], "900 K": [5.2, 5.2, 5.2, 5.5]}, "seebeck_mass_in_electron_masses": {"300 K": [6.9, 6.9, 7.0, 7.0], "600 K": [6.9, 6.9, 6.9, 6.9], "900 K": [6.6, 6.6, 6.6, 6.5]}, "highest_power_factor_over_relaxation_time_1e10_W_per_m_K2_s": {"300 K": 25, "600 K": 40, "900 K": 42}, "doping_at_that_power_factor_per_cm3": {"300 K": 1e+21, "600 K": 1e+21, "900 K": 1e+21}, "seebeck_coefficient_at_that_power_factor_microvolt_per_K": {"300 K": 165, "600 K": 243, "900 K": 286}, "gap_of_these_bands_eV": 3.28}, "ground_state": {"method": "r²SCAN", "program": "dft", "energy_above_hull_meV_per_atom": 59, "magnetic_order": "none"}, "notes_on_the_results": {"notes": ["The bands have a gap of 3.28 eV, against a gap of 3.28 eV without spin–orbit coupling.", "Within 0.3 eV of their top, the valence bands have maxima at a point near k = (0.33, −0.15, 0.02) (6 valleys), at the zone-boundary point k = (0, 0.5, 1) (3 valleys, 0.12 eV lower), at a point near k = (0.23, −0.04, 0.12) (6 valleys, 0.16 eV lower), at the zone-boundary point k = (0, 0, 1.5) (one valley, 0.17 eV lower) and further off at other points. Here k is in the reciprocal axes of the conventional cell. Valleys with a barrier of under 15 meV between them count as one.", "The highest power factor is sought among the dopings of 10¹⁷ to 10²¹ per cm³ that give the coefficient the carriers' own sign, and leave the Fermi level within 0.5 eV of the gap. At 300, 600 and 900 K it is still rising at one of those limits."]}, "run_times": {"this_property": ["r²SCAN+SOC single point with band energies, 3 runs (10 atoms, 98 k-points): from 14 s (bands at 27 k-points) to 34 s (bands at 211 k-points) on 16 vCPUs (Intel Xeon), summing to 67 s.", "BoltzTraP2, band interpolation and Boltzmann transport (10 atoms, 20 bands, 272 irreducible k-points): 15 s on 4 vCPUs (AMD EPYC).", "BoltzTraP2, band interpolation and search for valleys (10 atoms, 20 bands, 272 irreducible k-points): 7 s on 4 vCPUs (AMD EPYC).", "Together these used 19 vCPU-minutes."]}}